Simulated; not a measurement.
{"formula": "TeO2", "space_group": "Pbca", "property": "point defect", "of": {"defect": "interstitial Te"}, "method": {"name": "DD-RSH-CAM supercell at one k-point, with the atoms held where r²SCAN+rVV10 left them after a search in PBEsol, and corrected for its size", "program": "VASP 6.6.1, with our DFT code for the band gap and the permittivities, and pydefect 0.10.1 for the correction", "known_error": "This sort of defect wasn't checked systematically, but donors' levels deeper than 0.1 eV were 0.4 eV from measured ones on average, and anion vacancies' 0.2 eV."}, "notes": ["Charges from +4 to 0 were calculated, in a supercell of 96 atoms whose images lie 11.2 Å apart. There, at one mean-value k-point, away from Γ, VASP relaxed 22 defect structures with PBEsol, and then, with r²SCAN+rVV10, the best at each charge that the defect held. A relaxation stops, often at its first step in the second functional, once it is predicted to gain under 4 meV more in the first or 8 meV in the second, and that gain is counted. One that runs out of steps may have up to 50 meV left. The size correction (after Kumagai and Oba) uses a static permittivity of 8 to 23 by axis.", "Only its likeliest places were calculated, so a lower one may have been missed. Only the nearest neighbours are listed, so longer bonds may be left out.", "In our tests on nine oxides of Zn, Cd or main-group metals, DD-RSH-CAM's gap was always wider than the measured one, by 0.7 eV on average. So this gap may be too wide, and levels may lie nearer one edge or both than is given.", "The remaining notes are on the crystal's structure and ground state.", "A real form can lie above another if it is made at high pressure or temperature. DFT can also misrank two forms, as r²SCAN puts rutile above anatase, and hcp Co above bcc.", "The gap in r²SCAN+rVV10 is typically 20 to 30% too narrow, by our tests."], "caution": "Some of these results are doubtful; see the notes after them.", "structure": {"cell": {"a": 5.359, "b": 5.61, "c": 12.159}, "sites": [["Te", "8c", 0.0205, 0.123, 0.1177], ["O", "8c", 0.139, 0.1697, 0.9715], ["O", "8c", 0.2137, 0.0808, 0.6666]], "relaxed_in": "r²SCAN+rVV10", "starting_structure": "a measured one from the Crystallography Open Database"}, "values": {"host_band_gap_eV": 4.04, "stable_charges": [4, 2, 0], "further_charges_may_be_stable": true, "transition_levels": [{"charges": "+4/+2", "above_valence_band_eV": 1.46, "below_conduction_band_eV": 2.58}, {"charges": "+2/0", "above_valence_band_eV": 2.57, "below_conduction_band_eV": 1.48}]}, "ground_state": {"method": "r²SCAN+rVV10", "program": "our DFT code", "energy_above_hull_meV_per_atom": 7, "magnetic_order": "none"}, "notes_on_the_results": {"notes": ["VASP then ran DD-RSH-CAM on five of the defect's structures and on the perfect cell, with the atoms held. Those are the states that were stable in r²SCAN or might become so, and the hybrid hasn't tested any other charge. The valence-band top is the perfect cell's highest level, moved by r²SCAN's step from its k-point to the true top, and the gap of 4.0 eV is DD-RSH-CAM's by our DFT code. These values leave out spin–orbit coupling, which narrows the ground state's gap by 0.07 eV. DD-RSH-CAM's share of exact exchange falls from 100% at short range to 21% at long range, which is the inverse of the crystal's electronic permittivity, and is half way between at 0.4 Å.", "As the Fermi level rises through the gap, the defect's charge goes from +4 to +2, then 0. (+4/+2) lies 1.46 eV above the valence-band top and 2.58 eV below the conduction-band bottom. It takes more than one electron at once (negative U), and there the charge +3 lies 0.64 eV higher. (+2/0) lies 2.57 eV above the valence-band top and 1.48 eV below the conduction-band bottom. It takes more than one electron at once (negative U), and there the charge +1 lies 0.20 eV higher. No negative state was found to be stable in the gap.", "Counting from the valence-band top, the study from r²SCAN+rVV10's energies, in HSE06's gap of 3.3 eV, has (+4/+2) at 0.98 eV; (+2/0) at 2.08 eV. That puts (+4/+2) 2.32 eV and (+2/0) 1.22 eV below HSE06's conduction-band bottom.", "At a charge of +4, it has 5 O at 1.94 to 2.29 Å, and one Te atom has moved 0.9 Å away from it. At a charge of +2, it has 3 O at 1.89 to 2.27 Å, and one Te atom has moved 1.5 Å away from it. At a charge of 0, it has 2 O at 2.04 to 2.36 Å, and one Te atom has moved 1.0 Å away from it.", "At a charge of +4, DD-RSH-CAM leaves a force of 1.7 eV/Å, net of any in the perfect cell, on an atom, so that state might gain up to some tenths of an eV by relaxing.", "No run was made at a negative charge, since the search stops where PBEsol shows no level of the defect's own for more electrons, so such a state isn't ruled out. The search stops at a charge of +4, though the defect has more electrons to lose. So a level may be missing where the Fermi level is low.", "The remaining notes are on the crystal's structure and ground state.", "The crystal lies 7 meV per atom above another structure of this formula, a measured one (COD 1530871) in space group P4_32_12, whose strongest bonds, judged by their lengths, form a three-dimensional network."]}, "run_times": {"this_property": ["Our DFT code, r²SCAN DFPT permittivity and Born charges with their ground state (24 atoms, 48 k-points, further k-points of its own for the field's response): 36 s on 16 vCPUs (AMD EPYC).", "Our DFT code, RPA@r²SCAN dielectric matrix at one q-point with its ground state (24 atoms, 2 k-points, 1,525 empty bands, 150 eV screening cutoff): 47 s on 16 vCPUs (AMD EPYC).", "Our DFT code, DD-RSH-CAM single point (24 atoms, 24 k-points): 98 s on 16 vCPUs (AMD EPYC).", "Our DFT code, DD-RSH-CAM's screened stand-in single point with band energies (24 atoms, 24 k-points, bands at 1 k-point): 2.3 min on 16 vCPUs (AMD EPYC).", "Our DFT code, r²SCAN single point, 2 runs (24 atoms): 9 s (24 k-points) and 24 s (100 k-points) on 4 vCPUs (AMD EPYC).", "Our DFT code, r²SCAN single point with band energies (24 atoms, 24 k-points, bands at 70 k-points): 13 s on 16 vCPUs (AMD EPYC).", "Our DFT code, r²SCAN single point with band energies, 2 runs (24 atoms): 12 s (24 k-points, bands at 12 k-points) and 24 s (64 k-points, bands at 4 k-points) on 4 vCPUs (AMD EPYC).", "Our DFT code, HSE06 single point with band energies (24 atoms, 24 k-points, bands at 1 k-point): 91 s on 16 vCPUs (AMD EPYC).", "Our DFT code, r²SCAN DFPT Γ-point phonons, permittivity and Born charges with their ground state (24 atoms, 48 k-points, further k-points of its own for the field's response): 84 s on 16 vCPUs (AMD EPYC).", "pydefect, finite-size charge corrections, 25 runs: 2 to 4 s each on 4 vCPUs (AMD EPYC), summing to 77 s.", "Its runs, timed or not, include those on the perfect crystal, and the semilocal search for the defect's structures."]}}